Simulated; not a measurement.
{"formula": "Ti2MnCu", "space_group": "P4/mmm", "property": "orbital make-up of the electronic states", "method": {"name": "r²SCAN, with Löwdin's projections of the states", "program": "our DFT code", "known_error": "In our tests on 61 crystals, our DFT code and VASP agreed within 0.05 eV on a centre and 1 point on a share nine times in ten, but another choice of orbitals often changes a share by 10 to 60% of itself, and typically moves a centre by 0.1 eV, or by 0.3 for an early metal's d and 0.7 for a metal's p."}, "notes": ["Our DFT code projects the states on free atoms' orbitals, made orthogonal by Löwdin's method, and our own script averages over energy, so counts and shares are approximate.", "A shell's centre is the mean energy of the middle 80% of its filled states, over all its element's atoms, and its marks are the means around their 10% and 90% points. Its count includes its share of the bonds, so a formally empty shell has one too.", "Energies are from the Fermi level, and states are counted down to −12 eV, or −17 for Ti 3d. A shell may have gaps between its marks, so its centre is a mean and needn't be a level. Weight in a distant band can pull a mark far out, and the centre too.", "Densities of states are of both spins, and are converged to about 5%, except beside narrow peaks and in dips. Those at the Fermi level are averaged over about 0.1 eV, so beside a steep edge they take in its tail.", "The rest of the states lies in shells that aren't named, such as most elements' outer s, or in no orbital, as between the atoms. Most metals' empty p shells aren't projected on, so their neighbours' counts and shares take in part of that weight.", "The remaining notes are on the crystal's structure and ground state.", "r²SCAN can give a metal moments that are too large, or that the real one lacks, and can choose the wrong order."], "caution": "The crystal's structure or ground state is in some doubt; see the notes after the results.", "structure": {"cell": {"a": 4.316, "c": 3.088}, "sites": [["Ti", "2e", 0, 0.5, 0.5], ["Mn", "1a", 0, 0, 0], ["Cu", "1c", 0.5, 0.5, 0]], "relaxed_in": "r²SCAN", "starting_structure": "a calculated one from the Alexandria database"}, "values": {"filled_shells": {"Ti 3d": {"electrons_per_atom": 3.0, "centre_eV": -1.64, "lower_mark_eV": -3.9, "upper_mark_eV": -0.2}, "Mn 3d": {"electrons_per_atom": 5.8, "centre_eV": -2.0, "lower_mark_eV": -3.3, "upper_mark_eV": -0.5}, "Cu 3d": {"electrons_per_atom": 9.6, "centre_eV": -3.56, "lower_mark_eV": -4.1, "upper_mark_eV": -2.5}}, "states_at_the_fermi_level_per_eV_per_atom": 1.16, "mean_states_per_eV_per_atom_in_ranges_from_the_fermi_level": {"−1.5 to 0 eV": 0.95, "−0.3 to 0 eV": 1.27, "0 to 0.3 eV": 0.96, "0 to 1.5 eV": 0.91}, "shares_at_the_fermi_level_percent": {"Ti 3d": 49, "Mn 3d": 28, "Cu 3d": 4, "the rest": 19}, "states_at_the_fermi_level_per_eV_per_atom_of_its_element": {"Ti 3d": 1.13, "Mn 3d": 1.28, "Cu 3d": 0.21}}, "ground_state": {"method": "r²SCAN", "program": "our DFT code", "energy_above_hull_meV_per_atom": 71, "magnetic_order": "ferrimagnetic"}, "notes_on_the_results": {"notes": ["Within 1.5 eV of the Fermi level the density of states, per eV and atom and averaged over about 0.1 eV, is highest (1.32) at −0.15 eV. It stays above half of that from −1.03 to +0.33 eV. Within 1.5 eV of the Fermi level it is lowest (0.39) at −1.20 eV.", "The remaining notes are on the crystal's structure and ground state.", "Another structure of this formula, one from OQMD in space group P4/mmm too but with its atoms arranged differently, lies 56 meV per atom below the crystal."]}, "run_times": {"this_property": ["Our DFT code, r²SCAN single point with density of states (4 atoms, 768 k-points, 4,725-point k-mesh for the density of states, spin-polarised): 2.1 min on 4 vCPUs (Intel Xeon).", "Our DFT code, r²SCAN single point with density of states (4 atoms, 2,873 k-points, 4,725-point k-mesh for the density of states, spin-polarised): 51 s on 16 vCPUs (Intel Xeon).", "Together these used 22 vCPU-minutes."]}}